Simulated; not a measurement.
{"formula": "Sc2Zn3In3", "space_group": "Pm", "property": "optical response and colour of a metal", "method": {"name": "r²SCAN", "program": "dft", "known_error": "In our tests on 21 metals, its reflectance near 633 nm missed the measured one by 4 percentage points in the median, but by 19 to 28 in copper, TiN and AuAl₂, and in an earlier test by 38 in VN."}, "notes": ["The spectrum is that of independent particles, without local fields or spin–orbit coupling. The free electrons' damping isn't calculated, but taken as 0.1 eV. The transitions between bands are smeared by 0.1 eV, and their lifetimes, which would smooth peaks and dips, are left out.", "A reflectance is a flat surface's at normal incidence, and the colour is that of its mirror reflection in daylight. They and ε are means over polarisations. The film is free-standing and has that mean ε, and the sunlight is AM1.5G. The sphere is far smaller than the wavelength, and a value for a range is a mean over photon energy. The dip is the lowest clear local minimum from 390 to 750 nm, and its place is only rough.", "The lowest plasmon is taken as the first energy at which ε₁ rises through zero with an ε₂ under 2, or under 5 if that zero is sharp. The strongest peak of energy loss can lie far higher. Over 8 eV ε₁ often grazes zero, so the plasmon can be many eV wide, and another zero could have counted. Its energy hasn't been tested against measurement."], "values": {"unscreened_plasma_energy_of_free_electrons_eV": 4.54, "least_unscreened_plasma_energy_over_polarisations_eV": 4.27, "polarisation_of_plasmon_and_onset": "in the direction in which the crystal conducts best", "lowest_plasmon_eV": 12.72, "interband_onset_eV": null, "reflectance_percent": {"450 nm": 54, "550 nm": 61, "633 nm": 60, "650 nm": 60}, "permittivity_at_633_nm": {"ε1": -2.7, "ε2": 25}, "dip_in_reflectance": {"wavelength_nm": 420, "reflectance_percent": 51}, "interband_ε2": {"0.5 eV": 49, "0.75 eV": 42, "1 eV": 36, "1.25 eV": 36, "1.5 eV": 31, "2 eV": 24, "3 eV": 16, "5 eV": 8.7}, "plasmonic_quality_−ε1/ε2_at_633_nm": 0.11, "colour_CIELAB": {"L*": 82, "a*": -2, "b*": 5, "C*": 5}, "sunlight_absorbed_by_an_opaque_piece_percent": 38, "daylight_through_a_10_nm_film_percent": 20, "width_of_hyperbolic_range_eV": 0.0, "absorption_of_a_small_sphere_in_water_um2_per_um3": {"400 to 700 nm": 14, "700 to 1350 nm": 4.3}, "mean_interband_ε2_from_800_to_2500_nm": 38}, "structure": {"cell": {"a": 6.117, "b": 4.632, "c": 6.161, "beta": 117.28}, "sites": [["Sc", "1a", 0, 0, 0], ["Sc", "1b", 0.3195, 0.5, 0.6786], ["Zn", "1a", -0.002, 0, 0.4878], ["Zn", "1a", 0.4832, 0, 0.5216], ["Zn", "1b", 0.8548, 0.5, 0.1944], ["In", "1a", 0.5268, 0, 0.0237], ["In", "1b", 0.3334, 0.5, 0.1944], ["In", "1b", 0.8159, 0.5, 0.6551]], "relaxed_in": "r²SCAN", "starting_structure": "a calculated one from the Open Quantum Materials Database"}, "ground_state": {"method": "r²SCAN", "program": "dft", "energy_above_hull_meV_per_atom": 76, "magnetic_order": "none"}, "notes_on_the_results": {"notes": ["The free electrons' plasma energy is 4.54 eV (4.8 at 12° from a, 4.6 at 40° from c and 4.3 along b). The plasmon is given for light polarised in the direction in which the crystal conducts best. That polarisation's ε₁ first rises through zero at 0.95 eV, but with an ε₂ of 40 that is too damped to count as a plasmon. The lowest zero that is sharp, or has little loss, is the plasmon at 12.72 eV.", "For light polarised in the direction in which the crystal conducts best, the ε₂ of the transitions between bands is already over 1 at 0.3 eV, the lowest energy that is looked at, so no onset is given. A clear window, in which it stays under 1 just above the plasmon, is looked for only where the plasmon lies under 5 eV.", "At 633 nm, by axis, ε is −9.8 + 23i at 10° from c, −7.8 + 28i at 38° from a and 9.4 + 24i along b. Depending on the polarisation, the reflectance runs from 52 to 65%, a contrast of 13 points.", "The absorption of a small sphere of it in water has no strong, clear peak between 0.5 and 5 eV, but rises to 49 μm² per μm³ by 5 eV. The sphere's plasmon needs ε₁ near −3.5 and a small ε₂.", "From 0.95 eV to 2.53 eV, ε₁ is negative for one polarisation and positive for another, and that is the widest of several such stretches. But to count as hyperbolic it has to be larger in size than ε₂ in both, and no such range is 0.05 eV wide. Within that stretch it comes nearest at 2.00 eV, where ε is −9.7 + 23i at 14° from c and 9.6 + 24i along b."]}, "run_times": {"this_property": ["r²SCAN single point with independent-particle optics (8 atoms, 420 k-points, 210-point k-mesh for the optics, 106 bands, k·p interpolation between the k-points): 2.9 min on 4 vCPUs (Intel Xeon)."]}}